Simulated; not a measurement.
{"formula": "C9H10AgNO2", "space_group": "P2_1", "property": "band gap under pressure", "method": {"name": "r²SCAN+rVV10, from cells of slightly less and more volume with the shape and atoms relaxed, at 0 K", "program": "dft", "known_error": "In our tests of r²SCAN on nine mostly stiff crystals without moments, the gap's dE/d ln V was on average 1.0 eV from the measured one and its dE/dP 7 meV per GPa, though a soft crystal's error per GPa can be many times that."}, "notes": ["Its molecules, chains or layers are only weakly bound to one another, so the modulus, and any slope per GPa, is rough.", "The remaining notes are on the crystal's structure and ground state.", "r²SCAN+rVV10 puts Cu's and Ag's filled d levels too high, so such a compound's gap is typically 0.6 to 1.1 eV too narrow, and can close."], "values": {"gap_slope_with_pressure_meV_per_GPa": -94.0, "gap_slope_with_log_volume_eV": 1.44, "least_direct_gap_slope_with_log_volume_eV": 1.81, "hydrostatic_bulk_modulus_GPa": 15.3}, "structure": {"cell": {"a": 7.23, "b": 6.264, "c": 9.706, "beta": 105.96}, "sites": [["Ag", "2a", 0.077, -0.0081, 0.1127], ["C", "2a", 0.0435, 0.4342, 0.2689], ["C", "2a", 0.0524, 0.1348, 0.4257], ["C", "2a", 0.0513, 0.7644, 0.6862], ["C", "2a", 0.2365, 0.4768, 0.3367], ["C", "2a", 0.2433, 0.1797, 0.4954], ["C", "2a", 0.2636, 0.7285, 0.7482], ["C", "2a", 0.3161, 0.5214, 0.8346], ["C", "2a", 0.3358, 0.3512, 0.4516], ["C", "2a", 0.465, 0.0141, 0.112], ["O", "2a", 0.385, 0.1076, -0.0022], ["O", "2a", 0.3766, 0.921, 0.1919], ["N", "2a", 0.2292, 0.516, 0.9552], ["H", "2a", 0.02, 0.5033, 0.5386], ["H", "2a", 0.0374, 0.0371, 0.8171], ["H", "2a", 0.2821, 0.64, 1.0228], ["H", "2a", 0.2771, 0.3786, 1.0104], ["H", "2a", 0.2647, 0.3827, 0.7667], ["H", "2a", 0.3072, 0.6115, 0.3021], ["H", "2a", 0.3191, 0.0842, 0.5866], ["H", "2a", 0.3267, 0.8629, 0.8172], ["H", "2a", 0.3325, 0.7201, 0.661], ["H", "2a", 0.4829, 0.3884, 0.5098]], "relaxed_in": "r²SCAN+rVV10", "starting_structure": "a measured one from the Crystallography Open Database"}, "ground_state": {"method": "r²SCAN+rVV10", "program": "dft", "energy_above_hull_meV_per_atom": 170, "band_gap_eV": 3.74, "magnetic_order": "none"}, "notes_on_the_results": {"notes": ["With 2% less and more volume (steps of 0.02 in ln V), and the shape and atoms relaxed, the pressure changes by +0.33 and −0.28 GPa, which is a bulk modulus of 15.3 GPa. Each 1% of volume changes a by 0.09%, b by 0.27% and c by 0.71%, and the angles too.", "The r²SCAN+rVV10 gap changes by −30 meV when squeezed and by +27 meV when stretched, so dE/d ln V is 1.44 eV and dE/dP is −94.0 meV per GPa.", "The least direct gap changes by −38 meV when squeezed and by +34 meV when stretched, so its dE/d ln V is 1.81 eV and its dE/dP is −118.6 meV per GPa.", "The remaining notes are on the crystal's structure and ground state.", "Its volume ends 6% smaller than in the measured structure from which it began. The calculation leaves out thermal and zero-point expansion."]}, "run_times": {"this_property": ["r²SCAN+rVV10 relaxation in a fixed cell, 9 runs (46 atoms, 90 k-points): from 28 s (1 step) to 2.2 min (9 steps) on 16 vCPUs (AMD EPYC), summing to 10 min.", "r²SCAN+rVV10 single point with band energies, 3 runs (46 atoms, 24 k-points, bands at 38 k-points): 16 to 24 s each on 16 vCPUs (AMD EPYC), summing to 58 s.", "Together these used 3.0 vCPU-hours."]}}